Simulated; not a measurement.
{"formula": "KFe3(CO3)4", "space_group": "C2", "property": "altermagnetism and spin splitting", "method": {"name": "r²SCAN+U (U = 2.5 eV on Fe)", "program": "dft", "known_error": "Its classing of a given order agreed with a second analysis for all 137 antiferromagnets in our tests, so it is as sure as the calculated order and structure."}, "notes": ["These values belong to the calculated collinear order, which may well not be the real one, and another order would have others.", "The remaining notes are on the crystal's structure and ground state.", "In our tests on oxides, the gap in r²SCAN with a U missed measured ones by 0.5 eV on average, and was about as often too wide as too narrow.", "r²SCAN+U can choose the wrong magnetic order, or give one to a crystal that really has none.", "With a U, an order of the d orbitals can distort a crystal far more than it really does."], "caution": "The crystal's structure or ground state is in some doubt; see the notes after the results.", "values": {"is_altermagnet": false, "largest_spin_moment_within_a_sphere_μB": 4.0}, "structure": {"cell": {"a": 7.867, "b": 9.451, "c": 6.182, "beta": 109.65}, "sites": [["K", "2a", 0, 0, 0], ["Fe", "2a", 0, 0.4395, 0], ["Fe", "4c", 0.2272, 0.7556, 0.5428], ["C", "2b", 0, 0.0239, 0.5], ["C", "2b", 0, 0.478, 0.5], ["C", "4c", 0.2231, 0.7134, 0.0449], ["O", "2b", 0, 0.6111, 0.5], ["O", "2b", 0, 0.8851, 0.5], ["O", "4c", 0.0515, 0.407, 0.352], ["O", "4c", 0.1104, 0.0864, 0.4234], ["O", "4c", 0.1848, 0.5807, 0.0069], ["O", "4c", 0.1872, 0.7833, 0.1954], ["O", "4c", 0.1932, 0.274, 0.0824]], "relaxed_in": "r²SCAN+U (U = 2.5 eV on Fe)", "starting_structure": "a calculated one from the Alexandria database"}, "ground_state": {"method": "r²SCAN+U", "program": "dft", "energy_above_hull_meV_per_atom": 35, "magnetic_order": "antiferromagnetic"}, "notes_on_the_results": {"notes": ["In the calculated order, spins are opposed in all of the Fe1–Fe2 pairs at 3.40 Å and in all of the Fe2–Fe2 pairs at 3.43 Å. An element's sites are numbered as they come in the structure. The real crystal's pattern can be another.", "It isn't an altermagnet, since a translation takes one spin's atoms to the other's, which makes the two spins' bands the same at every k-point. None of the orders that were searched is one.", "The remaining notes are on the crystal's structure and ground state.", "The crystal's relaxation began in space group R32 with 20 atoms in the primitive cell, and didn't keep that symmetry."]}}